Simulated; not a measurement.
{"formula": "(H3O)Fe(AsF6)2F", "space_group": "Pnma", "property": "relaxed structure and formation energy", "method": {"name": "r²SCAN+U+rVV10 (U = 2.5 eV on Fe)", "program": "dft", "known_error": "On molecular and organic crystals with hydrogen in our tests, none with a Hubbard U, it put 14 formation energies 0.1 eV per atom below their measured enthalpies, and made volumes 5% too small, on average. Its competing phases and elements may have used any of our builds. Put on one zero, their energies agreed within 0.13 meV per atom in nine of ten, but about one magnetic run in fifty ended in another state."}, "notes": ["The hull is built from a list of measured and predicted phases of these elements, in the same method. Most of those were relaxed by a learned potential and then loosely by DFT, which in a few left the potential's cell as it was.", "The energies of the metals with a U, and of O₂, F₂ and Cl₂, each have a shift that is fitted to measured formation enthalpies.", "In our tests on fluorides of Cr and Co, the method favoured the metal's higher valence by about 0.2 eV per metal atom, which bears on the energy above the hull.", "A label such as H1 counts that element's sites, in the structure's order.", "In our tests on five chlorides and bromides, the gap in r²SCAN with a U was up to 1.5 eV too narrow. We have tested no fluoride, whose gap may be several eV too narrow.", "r²SCAN+U+rVV10 can choose the wrong magnetic order, or give one to a crystal that really has none."], "caution": "Some of these results are doubtful; see the notes after them.", "structure": {"cell": {"a": 12.222, "b": 7.168, "c": 10.373}, "sites": [["Fe", "4a", 0, 0, 0], ["H", "4c", 0.1661, 0.25, 0.4354], ["H", "8d", 0.1529, 0.1353, 0.5738], ["As", "4c", 0.3462, 0.25, 0.2514], ["As", "4c", 0.4038, 0.25, 0.7833], ["O", "4c", 0.1771, 0.25, 0.5301], ["F", "4c", 0.0447, 0.25, 0.7374], ["F", "4c", 0.0542, 0.25, 0.0125], ["F", "4c", 0.2065, 0.25, 0.2856], ["F", "4c", 0.2642, 0.25, 0.7929], ["F", "4c", 0.4835, 0.25, 0.2223], ["F", "8d", 0.1047, 0.5794, 0.1589], ["F", "8d", 0.0846, 0.5759, 0.3969], ["F", "8d", 0.137, 0.5791, 0.8725], ["F", "8d", 0.1759, 0.578, 0.6376]], "relaxed_in": "r²SCAN+U+rVV10 (U = 2.5 eV on Fe)", "before_relaxation": {"source": "a calculated one from the Materials Project", "space_group": "Pnma", "cell": {"a": 14.306, "b": 7.312, "c": 10.638}, "sites": [["Fe", "4a", 0, 0, 0], ["H", "4c", 0.1905, 0.25, 0.4266], ["H", "8d", 0.1047, 0.1376, 0.4905], ["As", "4c", 0.3637, 0.25, 0.2542], ["As", "4c", 0.3967, 0.25, 0.7716], ["O", "4c", 0.1425, 0.25, 0.4985], ["F", "4c", 0.0198, 0.25, 0.726], ["F", "4c", 0.0483, 0.25, 0.0066], ["F", "4c", 0.2438, 0.25, 0.3082], ["F", "4c", 0.2759, 0.25, 0.7641], ["F", "4c", 0.4823, 0.25, 0.2112], ["F", "8d", 0.0998, 0.5771, 0.1499], ["F", "8d", 0.1034, 0.5774, 0.3894], ["F", "8d", 0.1135, 0.5799, 0.8738], ["F", "8d", 0.1643, 0.5768, 0.6487]]}}, "values": {"formation_energy_eV_per_atom": -2.119, "energy_above_hull_meV_per_atom": 28, "band_gap_eV": 2.56, "gap_is_direct": true, "least_direct_gap_eV": 2.56, "density_g_per_cm3": 3.45, "volume_Å3_per_atom": 11.36, "magnetic_order": "antiferromagnetic", "kind_of_order_is_decided_in_this_method": true, "net_moment_μB_per_formula_unit": 0.0, "dimensions_of_bonding": 1, "is_polar": false, "nearest_neighbours_Å": {"H–O": 0.98, "H–F": 1.63, "As–F": 1.71, "Fe–F": 1.91}, "neighbours": {"Fe": "6 F (2 at 1.91, 2 at 2.16 and 2 at 2.21 Å, the nearest two 180° apart) [FeF₆ octahedron, uneven bonds, angles 87 to 93°]", "H1 and H2": "1 O at 0.98 to 0.99 Å, facing 1 F at 1.63 to 1.69 Å (O–H···F 152 to 155°)", "As1 and As2": "6 F at 1.71 to 1.78 Å [AsF₆ octahedron, angles 87 to 93°]", "O": "3 H (2 at 0.98 and 1 at 0.99 Å)", "F1, F4, F5 and F7": "1 As at 1.71 to 1.74 Å", "F2": "2 Fe at 1.91 Å (139° apart)", "F3 and F9": "1 H at 1.63 to 1.69 Å (bonded to another atom) and 1 As at 1.73 to 1.74 Å", "F6 and F8": "1 As at 1.77 to 1.78 Å and 1 Fe at 2.16 to 2.21 Å (As–F–Fe 134°)"}, "shortest_distances_of_other_pairs_Å": {"Fe–Fe": 3.58}, "lowest_mixture_of_other_formulas": [{"formula": "(H3O)AsF6", "space_group": "P-1", "share_of_atoms": 0.55, "formation_energy_eV_per_atom": -1.92, "structure_is_from": "the Materials Project"}, {"formula": "As2F8", "space_group": "P2_1/m", "share_of_atoms": 0.25, "formation_energy_eV_per_atom": -2.255, "structure_is_by_analogy": true}, {"formula": "FeF3", "space_group": "R-3c", "share_of_atoms": 0.2, "formation_energy_eV_per_atom": -2.635, "structure_is_from": "the Materials Project"}], "energy_above_that_mixture_meV_per_atom": 28}, "notes_on_the_results": {"notes": ["DFT reaches this structure both by itself and after a learned potential has taken the relaxation's first steps. No distortion of lower symmetry was looked for, except any that an order of spins or orbitals brings, so the crystal may be unstable against one.", "The crystal's relaxation moved far from the starting structure.", "Through its 6 F, Fe shares corners with 2 Fe (Fe–F–Fe 139°) and 4 As. Through its 6 F, each As shares corners with 2 Fe. That count leaves out O.", "The strongest bonds, judged by their lengths, form chains and separate H₃O groups, and the shortest contact between those is H–F at 1.63 Å. Between atoms other than H it is O–F at 2.56 Å.", "The formation energy is relative to Fe's fitted energy, H₂ molecules, grey As, O₂'s fitted energy and F₂'s fitted energy.", "Occupations of the d shells' natural orbitals, out of 1 for each spin, with U = 2.5 eV on Fe: Fe, majority 1.00 × 3, 0.99, 0.98 and minority 1.00, 0.10, 0.04 × 2, 0.03.", "The electrons with a U may settle in several states, and this is the lowest that a search found in this cell.", "The band gap is direct, at Γ. The valence bands are as high at the zone-boundary point k = (0, 0, 0.5), to within 0.01 eV. Here k is in the reciprocal axes of the conventional cell."]}, "run_times": {"relaxation_and_ground_state": ["The learned potential PET-OMat, first guess at the structure, which DFT may not use (80 atoms): 44 s on 4 vCPUs (AMD EPYC).", "r²SCAN+U+rVV10 single point, 6 runs (spin-polarised): from 4 s (80 atoms, 12 k-points) to 5 s (80 atoms, 12 k-points, light settings) on one H100 GPU, summing to 27 s.", "r²SCAN+U+rVV10 single point, 6 runs (spin-polarised): from 24 s (80 atoms, 8 k-points, light settings) to 95 s (160 atoms, 8 k-points, light settings) on 16 vCPUs, summing to 5.0 min.", "r²SCAN+U+rVV10 single point, 13 runs: from 22 s (80 atoms, 12 k-points, light settings) to 6.5 min (160 atoms, 4 k-points, spin-polarised, light settings) on 4 vCPUs, summing to 26 min.", "r²SCAN+U+rVV10 search for the lowest filling of the orbitals, 2 runs (80 atoms, 4 k-points, spin-polarised, light settings): 3.7 to 7.2 min each on 16 vCPUs (Intel Xeon).", "r²SCAN+U+rVV10 search for the lowest filling of the orbitals (80 atoms, 4 k-points, spin-polarised, light settings): 76 s on 4 vCPUs (AMD EPYC 9R45).", "r²SCAN+U+rVV10 relaxation, 5 runs (80 atoms, spin-polarised): from 30 s (12 k-points, 2 steps) to 2.9 min (12 k-points, 20 steps) on 16 vCPUs, summing to 7.2 min.", "r²SCAN+U+rVV10 relaxation, 3 runs (80 atoms, spin-polarised): from 5 s (12 k-points, 2 steps) to 14 s (12 k-points, 16 steps) on one H100 GPU, summing to 27 s.", "r²SCAN+U+rVV10 single point with band energies, 2 runs (80 atoms, 54 k-points, spin-polarised): 6 s (bands at 25 k-points) and 7 s (bands at 61 k-points) on one H100 GPU.", "Together these used 8.0 vCPU-hours and 67 s of an H100."]}}